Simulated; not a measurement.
{"formula": "WO2IBr", "space_group": "Cc", "property": "Bader charges", "method": {"name": "r²SCAN+rVV10, with Bader's analysis of the density", "program": "our DFT code", "known_error": "In our tests on over 100 crystals, our DFT code's and VASP's mean charges of an element differed by 0.01 e in the median, and by about 0.3 e at most, in perchlorates, where our DFT code's match a calculation with all the electrons."}, "notes": ["Sites are numbered by element in the order of the structure's list, and are given only where an element's atoms differ by 0.05 e or more.", "A Bader charge is not an oxidation state: in a salt it's usually smaller, and in an alloy it also counts how the atoms share the space.", "Our own script averages the atoms' charges, and gives any maximum of the density on a bond between two like atoms of a non-metal or metalloid to those atoms.", "The values leave out spin–orbit coupling.", "The remaining notes are on the crystal's structure and ground state.", "With spin–orbit coupling a gap in r²SCAN+rVV10 is usually too narrow, so it needn't be nearer the real one than the gap without."], "caution": "The crystal's structure or ground state is in some doubt; see the notes after the results.", "values": {"mean_charges_e": {"W": 2.71, "O": -1.06, "I": -0.19, "Br": -0.4}, "charges_of_unlike_sites_e": {"O1": -1.09, "O2": -1.03}, "mean_basin_volumes_Å3": {"W": 10.6, "O": 14.1, "I": 41.8, "Br": 35.7}}, "structure": {"cell": {"a": 16.485, "b": 3.882, "c": 7.473, "beta": 103.08}, "sites": [["W", "4a", 0, 0.0653, 0], ["O", "4a", 0.0003, 0, 0.2502], ["O", "4a", 0.0005, 0.4821, 0.5003], ["I", "4a", 0.1665, -0.0082, 0.5831], ["Br", "4a", 0.3465, 0.5024, 0.9234]], "relaxed_in": "r²SCAN+rVV10", "starting_structure": "a calculated one from the Open Quantum Materials Database"}, "ground_state": {"method": "r²SCAN+rVV10", "program": "our DFT code", "energy_above_hull_meV_per_atom": 0, "magnetic_order": "none"}, "notes_on_the_results": {"notes": ["The remaining notes are on the crystal's structure and ground state.", "At its size, the gap in r²SCAN+rVV10 is typically 20 to 40% too narrow, by our tests, and can be under half the real one."]}, "run_times": {"this_property": ["Our DFT code, r²SCAN+rVV10 single point with Bader charges (10 atoms, 200 k-points): 21 s on 16 vCPUs (Intel Xeon)."]}}